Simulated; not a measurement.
{"formula": "Cu2InGaS4", "space_group": "I-4", "property": "band gap", "method": {"name": "HSE06, without phonons or spin–orbit coupling, but for the values that name the coupling", "program": "dft", "known_error": "In our tests on 80 compounds of Cu or Ag, HSE06 missed the measured gap by 0.35 eV on average, and was usually too narrow."}, "structure": {"cell": {"a": 5.416, "c": 10.839}, "sites": [["Cu", "2a", 0, 0, 0], ["Cu", "2c", 0, 0.5, 0.25], ["In", "2b", 0, 0, 0.5], ["Ga", "2d", 0, 0.5, 0.75], ["S", "8g", 0.2342, 0.2363, 0.8685]], "relaxed_in": "r²SCAN", "starting_structure": "a calculated one from the Open Quantum Materials Database"}, "values": {"band_gap_eV": 1.67, "gap_type": "direct", "valence_top_at": "Γ", "conduction_bottom_at": "Γ", "least_direct_gap_eV": 1.67, "band_gap_with_spin_orbit_eV": 1.66}, "ground_state": {"method": "r²SCAN", "program": "dft", "energy_above_hull_meV_per_atom": 4, "band_gap_eV": 0.79, "magnetic_order": "none"}, "notes_on_the_results": {"notes": ["The gap with spin–orbit coupling is HSE06's, less the 0.01 eV that the coupling takes from the gap in r²SCAN on this structure."]}, "run_times": {"this_property": ["HSE06 single point (8 atoms, 5×5×5 k-mesh): 43 s on 16 vCPUs (AMD EPYC).", "r²SCAN+SOC single point with band energies (8 atoms, 5×5×5 k-mesh, with a search for the band edges): 50 s on 16 vCPUs (AMD EPYC).", "Together these used 25 vCPU-minutes.", "Of these, the runs added for a study of the band edges with spin–orbit coupling used 13 vCPU-minutes."]}}